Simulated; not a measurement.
{"material": "IrTe₂ on ZnSe(001)", "family": "metallic compounds on III–V and II–VI semiconductors", "design": {"semiconductor": "ZnSe", "face": "(001)", "contact": "IrTe2"}, "name": "IrTe₂ on ZnSe(001)", "semiconductor": "ZnSe", "semiconductor_face": "(001)", "contact": "IrTe2", "contact_structure": "relaxed from COD 9009106", "contact_space_group": "P-3m1", "spin": "none, so any magnetic order is left out", "terminating_element": null, "segregated_element": null, "method": "Periodic cells of alternating semiconductor and contact, each with two interfaces and its own orientation of the contact, which takes the strain. The learned potential PET-MAD chose each cell's endings and arrangement. Our DFT code then relaxed all but the semiconductor's middle in r²SCAN (PAW, 480 eV). That build's own runs of the bulk crystals set its energies and levels against tables of the crystals' lattices, energies of formation and HSE06 band edges. Those tables and the comparison with measurements were made beforehand, with older builds of our DFT code. The potential searched cell 1 twice, on slabs with 6 and with 12 Å of the contact, and the first structure was kept unless the second was over 0.02 J/m² lower by that potential. A barrier joins r²SCAN's Fermi level to the bulk's HSE06 band edges through the electrostatic potential in that middle, with spin–orbit coupling in the valence edge. It and the interface energy are means of the cell's two interfaces. The interface energy is against the bulk semiconductor and the strained contact, whose strain energy is the learned potential's, at the chemical potentials given, which are in the middle of any range that is left free, and against the pure element for any added atoms. That with no reservoir has each cell at the potentials that favour it least, of those that the two crystals allow. A relaxation has settled once its forces are under 0.12 eV/Å and the next step promises under 0.03 eV, or once they are under 0.35 eV/Å and two steps have gained under 0.03 eV.", "check_against_measurements": {"summary": "This method failed its comparison with measurements on such contacts. Against 47 published barriers of cleanly laid contacts on III–V crystals, nearly all pure metals and two on an antimony-covered face, it was 0.30 eV off (root mean square), and 0.19 eV too low on average. The difference between two contacts on one crystal was 0.22 eV off, which is worse than the 0.17 eV of predicting none, though the difference between two semiconductors under one metal did beat that. These compounds, the ordered alloys and interface energies are unchecked. So these values are this method's, and aren't known to be a real contact's.", "properties": {}}, "notes": ["every interface is clean and at 0 K; the search lets the outer 3 to 4 Å of each crystal mix, which for a reactive metal can take up most or all of the contact, as that may be only 11 Å thick", "the search is short and can miss the lowest arrangement, and the barriers have no image lowering or band bending", "the k-mesh is shifted to leave out the zone's centre, so states at a band's very edge aren't sampled; a negative barrier means that the Fermi level lies in the band, and its size is rough", "VASP supplied the band edges' small steps from the k-mesh to the true extrema, and the spin–orbit shift", "the comparison with measurements above has no II–VI crystal; in a separate one, electron barriers on ZnS, ZnTe and CdTe were nearly 0.4 eV too low"], "electron_barrier_eV": 1.65, "hole_barrier_eV": 0.64, "hse06_band_gap_eV": 2.29, "interface_energy_J_per_m2": 0.85, "interface_energy_with_no_reservoir_J_per_m2": 1.17, "values_are": "means over the cells", "cells_without_a_result": 0, "barrier_standard_error_eV": 0.13, "barrier_standard_error_is": "from these cells' scatter", "chemical_potentials_against_the_elements_eV": {"Zn": -0.85, "Se": -0.85, "Ir": -0.46, "Te": -0.23}, "cells": [{"contact_face": "(01-11)", "contact_strains_percent": [6.7, -2.8], "area_angstrom2": 80.3, "formula": "Ir12Se35Te30Zn39", "electron_barrier_eV": 1.41, "hole_barrier_eV": 0.88, "interface_energy_J_per_m2": 0.7, "rough_electron_barriers_at_the_semiconductors_upper_and_lower_faces_from_the_field_in_its_middle_eV": [1.67, 1.16], "k_mesh": [4, 4, 1], "largest_force_eV_per_angstrom": 0.049, "relaxation_settled": true, "thickest_mixed_layer_angstrom": 0.0, "contact_atoms": 42, "contact_atoms_over_3.6_angstrom_from_the_semiconductors": 27, "structure_from_the_learned_potential": {"lattice_angstrom": [[4.007, 8.015, 0.0], [-8.015, 4.007, 0.0], [0.45, 0.073, 34.94]], "species": ["Te", "Te", "Ir", "Ir", "Ir", "Te", "Te", "Te", "Te", "Te", "Te", "Te", "Zn", "Zn", "Zn", "Zn", "Zn", "Se", "Se", "Se", "Se", "Se", "Zn", "Zn", "Zn", "Zn", "Zn", "Se", "Se", "Se", "Se", "Se", "Zn", "Zn", "Zn", "Zn", "Zn", "Se", "Se", "Se", "Se", "Se", "Zn", "Zn", "Zn", "Zn", "Zn", "Se", "Se", "Se", "Se", "Se", "Zn", "Zn", "Zn", "Zn", "Zn", "Se", "Se", "Se", "Se", "Se", "Zn", "Zn", "Zn", "Zn", "Zn", "Se", "Se", "Se", "Se", "Se", "Zn", "Zn", "Zn", "Zn", "Zn", "Se", "Se", "Se", "Se", "Se", "Zn", "Zn", "Zn", "Zn", "Ir", "Te", "Te", "Te", "Ir", "Ir", "Te", "Te", "Te", "Te", "Te", "Te", "Ir", "Ir", "Ir", "Te", "Te", "Te", "Te", "Te", "Te", "Ir", "Ir", "Ir", "Te", "Te", "Te", "Te", "Te", "Te"], "cartesian_positions_angstrom": [[-6.882, 5.111, -14.564], [1.154, 7.795, -14.42], [-4.399, 4.24, -14.5], [-4.336, 10.903, -14.426], [-0.359, 5.61, -14.327], [-2.927, 6.48, -14.296], [-4.119, 4.032, -11.911], [-4.079, 10.949, -11.683], [-0.078, 5.247, -11.644], [-3.853, 7.24, -11.574], [-0.029, 1.896, -11.497], [-0.032, 9.266, -11.476], [1.93, 6.077, -10.118], [-5.892, 6.033, -10.039], [-2.009, 6.085, -10.062], [-2.048, 10.064, -9.974], [-2.085, 1.917, -9.807], [-5.968, 8.067, -8.588], [-2.054, 4.041, -8.563], [-5.966, 4.048, -8.52], [-2.009, 8.039, -8.476], [1.988, 7.922, -8.432], [0.0, 4.014, -7.167], [-4.016, 8.017, -7.082], [-7.98, 4.002, -7.085], [-3.992, 4.007, -7.066], [-0.026, 8.01, -7.039], [0.004, 10.025, -5.654], [-4.013, 6.016, -5.665], [-3.999, 10.018, -5.662], [0.001, 2.023, -5.703], [-0.007, 5.979, -5.675], [2.004, 6.011, -4.25], [-2.004, 2.004, -4.25], [-2.004, 6.011, -4.25], [-2.004, 10.018, -4.25], [-6.011, 6.011, -4.25], [2.004, 8.014, -2.834], [-2.004, 4.007, -2.834], [-2.004, 8.014, -2.834], [-6.011, 4.007, -2.834], [-6.011, 8.014, -2.834], [-4.007, 8.014, -1.417], [0.0, 0.0, -1.417], [0.0, 4.007, -1.417], [0.0, 8.014, -1.417], [-4.007, 4.007, -1.417], [-4.007, 10.018, 0.0], [-0.0, 2.004, 0.0], [0.0, 6.011, 0.0], [0.0, 10.018, 0.0], [-4.007, 6.011, 0.0], [-2.004, 6.011, 1.417], [-2.004, 10.018, 1.417], [-6.011, 6.011, 1.417], [2.004, 6.011, 1.417], [-2.004, 2.004, 1.417], [-2.004, 8.014, 2.834], [-6.011, 4.007, 2.834], [-6.011, 8.014, 2.834], [2.004, 8.014, 2.834], [-2.004, 4.007, 2.834], [0.0, 4.007, 4.25], [0.0, 8.014, 4.25], [-4.007, 4.007, 4.25], [-4.007, 8.014, 4.25], [0.0, 0.0, 4.25], [0.01, 6.012, 5.658], [0.0, 10.012, 5.65], [-4.03, 6.025, 5.665], [-3.981, 10.004, 5.676], [-0.012, 2.005, 5.652], [-2.013, 1.975, 7.059], [-2.011, 6.134, 7.075], [-6.05, 6.141, 7.095], [2.025, 5.914, 7.104], [-1.958, 9.876, 7.12], [-6.031, 4.014, 8.375], [-2.005, 4.031, 8.409], [1.965, 7.981, 8.489], [-5.947, 8.022, 8.629], [-2.071, 7.99, 8.644], [-4.032, 4.267, 9.733], [-3.997, 11.726, 9.771], [0.013, 4.589, 9.746], [-0.068, 7.336, 9.83], [0.023, 5.919, 11.977], [-5.462, 9.073, 12.064], [-1.492, 3.706, 12.128], [-1.497, 10.371, 12.143], [-3.993, 4.509, 12.181], [-3.979, 11.204, 12.184], [-2.578, 6.806, 12.188], [-6.509, 5.492, 12.247], [1.524, 8.198, 12.234], [-0.104, 6.203, 14.689], [-4.114, 11.582, 14.828], [-4.12, 4.912, 14.838], [-2.641, 7.121, 14.85], [1.378, 8.452, 14.87], [-6.634, 5.785, 14.912], [-5.164, 8.028, 14.985], [-1.138, 9.302, 14.964], [-1.139, 2.671, 15.014], [-2.772, 7.527, 17.526], [1.243, 8.879, 17.556], [-6.788, 6.255, 17.568], [-5.317, 8.475, 17.699], [-1.296, 9.79, 17.635], [-1.287, 3.122, 17.699], [0.152, 5.397, 17.939], [-3.824, 10.672, 17.866], [-3.801, 4.004, 17.791], [-5.39, 8.726, 20.322], [-1.356, 10.035, 20.25], [-1.38, 3.394, 20.319]]}, "structure_relaxed_in_r2scan": {"lattice_angstrom": [[4.007, 8.015, 0.0], [-8.015, 4.007, 0.0], [0.558, -0.129, 34.964]], "species": ["Te", "Te", "Ir", "Ir", "Ir", "Te", "Te", "Te", "Te", "Te", "Te", "Te", "Zn", "Zn", "Zn", "Zn", "Zn", "Se", "Se", "Se", "Se", "Se", "Zn", "Zn", "Zn", "Zn", "Zn", "Se", "Se", "Se", "Se", "Se", "Zn", "Zn", "Zn", "Zn", "Zn", "Se", "Se", "Se", "Se", "Se", "Zn", "Zn", "Zn", "Zn", "Zn", "Se", "Se", "Se", "Se", "Se", "Zn", "Zn", "Zn", "Zn", "Zn", "Se", "Se", "Se", "Se", "Se", "Zn", "Zn", "Zn", "Zn", "Zn", "Se", "Se", "Se", "Se", "Se", "Zn", "Zn", "Zn", "Zn", "Zn", "Se", "Se", "Se", "Se", "Se", "Zn", "Zn", "Zn", "Zn", "Ir", "Te", "Te", "Te", "Ir", "Ir", "Te", "Te", "Te", "Te", "Te", "Te", "Ir", "Ir", "Ir", "Te", "Te", "Te", "Te", "Te", "Te", "Ir", "Ir", "Ir", "Te", "Te", "Te", "Te", "Te", "Te"], "cartesian_positions_angstrom": [[-6.91, 5.136, -14.515], [1.098, 7.793, -14.419], [-4.46, 4.222, -14.442], [-4.386, 10.926, -14.397], [-0.392, 5.598, -14.319], [-2.945, 6.455, -14.265], [-4.022, 3.939, -11.897], [-4.077, 10.945, -11.669], [-0.08, 5.195, -11.655], [-3.855, 7.235, -11.562], [-0.021, 1.875, -11.473], [-0.026, 9.198, -11.485], [1.919, 6.077, -10.136], [-5.897, 6.062, -9.988], [-2.003, 6.084, -10.062], [-2.072, 10.034, -9.972], [-2.103, 1.898, -9.781], [-5.966, 8.088, -8.575], [-2.051, 4.034, -8.564], [-5.957, 4.038, -8.535], [-1.996, 8.035, -8.467], [1.997, 7.906, -8.422], [-0.0, 4.011, -7.163], [-4.014, 8.022, -7.077], [-7.967, 4.003, -7.084], [-3.988, 4.01, -7.068], [-0.017, 8.016, -7.029], [0.005, 10.03, -5.655], [-4.012, 6.017, -5.669], [-3.996, 10.021, -5.663], [0.003, 2.022, -5.705], [-0.006, 5.98, -5.676], [2.004, 6.011, -4.25], [-2.004, 2.004, -4.25], [-2.004, 6.011, -4.25], [-2.004, 10.018, -4.25], [-6.011, 6.011, -4.25], [2.004, 8.014, -2.834], [-2.004, 4.007, -2.834], [-2.004, 8.014, -2.834], [-6.011, 4.007, -2.834], [-6.011, 8.014, -2.834], [-4.007, 8.014, -1.417], [0.0, 0.0, -1.417], [0.0, 4.007, -1.417], [0.0, 8.014, -1.417], [-4.007, 4.007, -1.417], [-4.007, 10.018, 0.0], [0.0, 2.004, 0.0], [0.0, 6.011, 0.0], [0.0, 10.018, 0.0], [-4.007, 6.011, 0.0], [-2.004, 6.011, 1.417], [-2.004, 10.018, 1.417], [-6.011, 6.011, 1.417], [2.004, 6.011, 1.417], [-2.004, 2.004, 1.417], [-2.004, 8.014, 2.834], [-6.011, 4.007, 2.834], [-6.011, 8.014, 2.834], [2.004, 8.014, 2.834], [-2.004, 4.007, 2.834], [0.0, 4.007, 4.25], [0.0, 8.014, 4.25], [-4.007, 4.007, 4.25], [-4.007, 8.014, 4.25], [0.0, 0.0, 4.25], [0.003, 6.011, 5.658], [-0.002, 10.015, 5.649], [-4.038, 6.027, 5.669], [-3.986, 10.006, 5.672], [-0.012, 2.01, 5.654], [-2.015, 1.998, 7.049], [-2.02, 6.138, 7.069], [-6.058, 6.166, 7.103], [2.02, 5.909, 7.086], [-1.963, 9.876, 7.105], [-6.035, 4.019, 8.368], [-2.016, 4.04, 8.431], [1.966, 7.993, 8.458], [-5.971, 8.04, 8.642], [-2.075, 8.003, 8.627], [-4.054, 4.284, 9.728], [-4.008, 11.788, 9.743], [-0.002, 4.657, 9.758], [-0.059, 7.343, 9.772], [-0.005, 6.01, 11.968], [-5.473, 9.228, 12.072], [-1.549, 3.816, 12.151], [-1.542, 10.522, 12.172], [-4.029, 4.664, 12.178], [-4.01, 11.351, 12.18], [-2.596, 6.93, 12.157], [-6.534, 5.645, 12.186], [1.472, 8.317, 12.209], [-0.103, 6.206, 14.671], [-4.109, 11.567, 14.829], [-4.121, 4.887, 14.835], [-2.649, 7.116, 14.816], [1.384, 8.453, 14.85], [-6.636, 5.785, 14.849], [-5.172, 8.054, 15.009], [-1.154, 9.34, 15.006], [-1.144, 2.693, 15.039], [-2.742, 7.428, 17.507], [1.259, 8.769, 17.548], [-6.746, 6.135, 17.537], [-5.272, 8.362, 17.718], [-1.268, 9.684, 17.689], [-1.254, 3.012, 17.732], [0.178, 5.295, 17.954], [-3.798, 10.609, 17.912], [-3.776, 3.938, 17.863], [-5.312, 8.53, 20.335], [-1.322, 9.829, 20.289], [-1.307, 3.178, 20.34]]}}, {"contact_face": "(10-11)", "contact_strains_percent": [6.7, -2.8], "area_angstrom2": 80.3, "formula": "Ir12Se40Te30Zn42", "electron_barrier_eV": 1.7, "hole_barrier_eV": 0.59, "interface_energy_J_per_m2": 0.86, "rough_electron_barriers_at_the_semiconductors_upper_and_lower_faces_from_the_field_in_its_middle_eV": [1.46, 1.94], "k_mesh": [4, 4, 1], "largest_force_eV_per_angstrom": 0.097, "relaxation_settled": true, "thickest_mixed_layer_angstrom": 0.0, "contact_atoms": 42, "contact_atoms_over_3.6_angstrom_from_the_semiconductors": 29, "structure_from_the_learned_potential": {"lattice_angstrom": [[4.007, 8.015, 0.0], [-8.015, 4.007, 0.0], [4.142, -0.613, 37.535]], "species": ["Te", "Te", "Te", "Te", "Te", "Te", "Ir", "Ir", "Ir", "Te", "Te", "Te", "Te", "Te", "Te", "Zn", "Zn", "Zn", "Se", "Se", "Se", "Se", "Se", "Zn", "Zn", "Zn", "Zn", "Zn", "Se", "Se", "Se", "Se", "Se", "Zn", "Zn", "Zn", "Zn", "Zn", "Se", "Se", "Se", "Se", "Se", "Zn", "Zn", "Zn", "Zn", "Zn", "Se", "Se", "Se", "Se", "Se", "Zn", "Zn", "Zn", "Zn", "Zn", "Se", "Se", "Se", "Se", "Se", "Zn", "Zn", "Zn", "Zn", "Zn", "Se", "Se", "Se", "Se", "Se", "Zn", "Zn", "Zn", "Zn", "Zn", "Se", "Se", "Se", "Se", "Se", "Zn", "Zn", "Zn", "Zn", "Zn", "Se", "Se", "Se", "Se", "Se", "Zn", "Zn", "Zn", "Zn", "Te", "Te", "Te", "Te", "Te", "Te", "Ir", "Ir", "Ir", "Te", "Te", "Te", "Te", "Te", "Te", "Ir", "Ir", "Ir", "Te", "Te", "Te", "Te", "Te", "Te", "Ir", "Ir", "Ir"], "cartesian_positions_angstrom": [[-5.502, 6.055, -14.297], [-1.43, 7.478, -14.401], [-1.553, 0.714, -14.363], [1.342, 5.375, -14.108], [-2.648, 10.769, -14.075], [-2.603, 4.09, -14.091], [-7.458, 4.905, -12.736], [-3.213, 6.326, -12.774], [0.631, 7.536, -12.648], [-3.91, 8.693, -11.598], [-0.023, 9.927, -11.588], [2.86, 7.431, -11.303], [-0.204, 3.167, -11.512], [-1.132, 6.195, -11.245], [-5.188, 5.157, -11.281], [-5.925, 7.522, -10.3], [-1.963, 9.771, -9.791], [-2.138, 2.42, -9.768], [-6.049, 3.871, -8.587], [2.074, 8.276, -8.635], [-2.096, 4.315, -8.392], [-1.974, 7.749, -8.56], [1.965, 4.54, -8.236], [-3.983, 12.005, -7.135], [-4.075, 3.945, -7.096], [-0.084, 3.994, -7.068], [-0.004, 7.96, -7.163], [-4.015, 7.957, -7.097], [0.002, 9.954, -5.679], [-4.032, 5.976, -5.649], [-3.984, 10.018, -5.662], [-0.003, 1.978, -5.667], [0.001, 6.033, -5.626], [2.004, 6.011, -4.25], [-2.004, 2.004, -4.25], [-2.004, 6.011, -4.25], [-2.004, 10.018, -4.25], [-6.011, 6.011, -4.25], [2.004, 8.014, -2.834], [-2.004, 4.007, -2.834], [-2.004, 8.014, -2.834], [-6.011, 4.007, -2.834], [-6.011, 8.014, -2.834], [-4.007, 8.014, -1.417], [0.0, 0.0, -1.417], [0.0, 4.007, -1.417], [0.0, 8.014, -1.417], [-4.007, 4.007, -1.417], [-4.007, 10.018, 0.0], [0.0, 2.004, 0.0], [0.0, 6.011, 0.0], [0.0, 10.018, 0.0], [-4.007, 6.011, 0.0], [-2.004, 6.011, 1.417], [-2.004, 10.018, 1.417], [-6.011, 6.011, 1.417], [2.004, 6.011, 1.417], [-2.004, 2.004, 1.417], [-2.004, 8.014, 2.834], [-6.011, 4.007, 2.834], [-6.011, 8.014, 2.834], [2.004, 8.014, 2.834], [-2.004, 4.007, 2.834], [0.0, 4.007, 4.25], [0.0, 8.014, 4.25], [-4.007, 4.007, 4.25], [-4.007, 8.014, 4.25], [0.0, 0.0, 4.25], [0.009, 6.007, 5.666], [-0.019, 10.025, 5.665], [-4.008, 6.007, 5.671], [-4.012, 10.018, 5.677], [0.004, 2.002, 5.665], [-2.013, 2.022, 7.06], [-1.994, 5.995, 7.076], [-2.014, 10.052, 7.103], [-6.01, 5.992, 7.096], [2.002, 5.99, 7.103], [-1.992, 8.01, 8.47], [1.997, 8.039, 8.466], [-2.005, 4.0, 8.505], [-6.019, 7.986, 8.513], [-6.038, 4.017, 8.557], [0.006, 8.04, 9.874], [-3.974, 7.927, 9.896], [-3.99, 4.068, 9.949], [-0.018, 3.885, 9.951], [-0.078, 0.124, 9.971], [0.144, 6.0, 11.257], [-4.037, 10.009, 11.228], [-0.051, 10.015, 11.368], [-4.089, 6.023, 11.402], [0.035, 2.011, 11.507], [-1.949, 6.038, 12.354], [-2.095, 10.515, 12.626], [-2.029, 1.983, 12.708], [2.113, 5.685, 12.765], [-5.875, 4.602, 14.232], [2.211, 7.758, 14.497], [1.506, 4.216, 14.834], [-1.881, 6.157, 14.945], [-2.791, 9.303, 14.902], [-2.375, 3.191, 15.086], [-3.572, 11.611, 16.056], [-4.81, 2.773, 15.826], [0.536, 6.373, 16.127], [-0.216, 1.854, 17.336], [-0.152, 8.645, 17.362], [-4.258, 7.484, 17.521], [2.674, 6.509, 17.688], [-0.897, 5.314, 18.078], [-5.661, 3.808, 18.004], [-2.04, 7.513, 18.979], [1.974, 8.823, 19.007], [-6.049, 6.193, 18.935], [-2.818, 3.035, 20.24], [1.119, 4.353, 20.225], [-2.748, 9.739, 20.228], [-3.906, 6.403, 20.604], [0.141, 7.724, 20.652], [0.081, 1.049, 20.633], [-0.658, 9.944, 21.851], [-0.658, 3.279, 21.874], [-4.66, 8.679, 21.808]]}, "structure_relaxed_in_r2scan": {"lattice_angstrom": [[4.007, 8.015, 0.0], [-8.015, 4.007, 0.0], [4.13, -0.673, 37.558]], "species": ["Te", "Te", "Te", "Te", "Te", "Te", "Ir", "Ir", "Ir", "Te", "Te", "Te", "Te", "Te", "Te", "Zn", "Zn", "Zn", "Se", "Se", "Se", "Se", "Se", "Zn", "Zn", "Zn", "Zn", "Zn", "Se", "Se", "Se", "Se", "Se", "Zn", "Zn", "Zn", "Zn", "Zn", "Se", "Se", "Se", "Se", "Se", "Zn", "Zn", "Zn", "Zn", "Zn", "Se", "Se", "Se", "Se", "Se", "Zn", "Zn", "Zn", "Zn", "Zn", "Se", "Se", "Se", "Se", "Se", "Zn", "Zn", "Zn", "Zn", "Zn", "Se", "Se", "Se", "Se", "Se", "Zn", "Zn", "Zn", "Zn", "Zn", "Se", "Se", "Se", "Se", "Se", "Zn", "Zn", "Zn", "Zn", "Zn", "Se", "Se", "Se", "Se", "Se", "Zn", "Zn", "Zn", "Zn", "Te", "Te", "Te", "Te", "Te", "Te", "Ir", "Ir", "Ir", "Te", "Te", "Te", "Te", "Te", "Te", "Ir", "Ir", "Ir", "Te", "Te", "Te", "Te", "Te", "Te", "Ir", "Ir", "Ir"], "cartesian_positions_angstrom": [[-5.534, 6.096, -14.367], [-1.474, 7.461, -14.411], [-1.537, 0.739, -14.391], [1.36, 5.392, -14.104], [-2.613, 10.75, -14.094], [-2.637, 4.084, -14.097], [-7.412, 4.889, -12.781], [-3.278, 6.302, -12.807], [0.629, 7.55, -12.733], [-3.944, 8.688, -11.568], [-0.023, 9.921, -11.538], [2.876, 7.436, -11.395], [-0.187, 3.158, -11.565], [-1.145, 6.214, -11.31], [-5.193, 5.076, -11.322], [-5.96, 7.523, -10.299], [-1.972, 9.727, -9.726], [-2.096, 2.337, -9.72], [-6.037, 3.855, -8.599], [2.051, 8.198, -8.613], [-2.069, 4.296, -8.442], [-1.984, 7.732, -8.483], [1.975, 4.457, -8.21], [-4.01, 12.028, -7.137], [-4.052, 3.967, -7.114], [-0.094, 4.002, -7.05], [-0.008, 7.982, -7.118], [-3.994, 7.984, -7.048], [0.006, 9.989, -5.686], [-4.027, 5.973, -5.651], [-3.981, 10.044, -5.66], [-0.003, 1.982, -5.67], [0.002, 6.035, -5.622], [2.004, 6.011, -4.25], [-2.004, 2.004, -4.25], [-2.004, 6.011, -4.25], [-2.004, 10.018, -4.25], [-6.011, 6.011, -4.25], [2.004, 8.014, -2.834], [-2.004, 4.007, -2.834], [-2.004, 8.014, -2.834], [-6.011, 4.007, -2.834], [-6.011, 8.014, -2.834], [-4.007, 8.014, -1.417], [0.0, 0.0, -1.417], [0.0, 4.007, -1.417], [0.0, 8.014, -1.417], [-4.007, 4.007, -1.417], [-4.007, 10.018, 0.0], [0.0, 2.004, 0.0], [0.0, 6.011, 0.0], [0.0, 10.018, 0.0], [-4.007, 6.011, 0.0], [-2.004, 6.011, 1.417], [-2.004, 10.018, 1.417], [-6.011, 6.011, 1.417], [2.004, 6.011, 1.417], [-2.004, 2.004, 1.417], [-2.004, 8.014, 2.834], [-6.011, 4.007, 2.834], [-6.011, 8.014, 2.834], [2.004, 8.014, 2.834], [-2.004, 4.007, 2.834], [0.0, 4.007, 4.25], [0.0, 8.014, 4.25], [-4.007, 4.007, 4.25], [-4.007, 8.014, 4.25], [0.0, 0.0, 4.25], [0.014, 6.007, 5.67], [-0.017, 10.026, 5.668], [-4.004, 6.006, 5.671], [-4.011, 10.019, 5.678], [0.006, 2.005, 5.666], [-2.011, 2.025, 7.051], [-1.99, 5.99, 7.066], [-2.015, 10.057, 7.096], [-6.006, 5.996, 7.086], [2.007, 5.989, 7.101], [-1.995, 8.01, 8.46], [2.01, 8.042, 8.466], [-2.0, 4.0, 8.508], [-6.01, 7.985, 8.516], [-6.029, 4.025, 8.55], [0.006, 8.032, 9.832], [-3.967, 7.91, 9.887], [-3.989, 4.097, 9.932], [-0.009, 3.873, 9.936], [-0.061, 0.135, 9.955], [0.143, 6.004, 11.234], [-4.021, 10.016, 11.215], [-0.077, 10.008, 11.331], [-4.078, 6.027, 11.415], [0.053, 2.01, 11.511], [-1.934, 6.044, 12.358], [-2.098, 10.466, 12.628], [-2.05, 1.951, 12.612], [2.105, 5.752, 12.714], [-5.852, 4.584, 14.261], [2.245, 7.783, 14.529], [1.57, 4.295, 14.834], [-1.837, 6.168, 14.95], [-2.805, 9.302, 14.946], [-2.395, 3.123, 15.036], [-3.552, 11.62, 16.084], [-4.796, 2.772, 15.832], [0.59, 6.41, 16.159], [-0.228, 1.88, 17.358], [-0.176, 8.639, 17.386], [-4.262, 7.48, 17.535], [2.707, 6.548, 17.741], [-0.869, 5.318, 18.067], [-5.691, 3.777, 18.001], [-2.039, 7.486, 18.998], [1.958, 8.832, 19.009], [-6.059, 6.186, 18.94], [-2.841, 3.016, 20.269], [1.12, 4.34, 20.254], [-2.784, 9.697, 20.283], [-3.902, 6.357, 20.606], [0.138, 7.708, 20.645], [0.073, 1.028, 20.608], [-0.659, 9.9, 21.87], [-0.679, 3.242, 21.87], [-4.663, 8.598, 21.852]]}}, {"contact_face": "(10-10)", "contact_strains_percent": [2.2, -4.5], "area_angstrom2": 64.2, "formula": "Ir9Se28Te24Zn28", "electron_barrier_eV": 1.85, "hole_barrier_eV": 0.44, "interface_energy_J_per_m2": 0.99, "k_mesh": [6, 2, 1], "largest_force_eV_per_angstrom": 0.067, "relaxation_settled": true, "thickest_mixed_layer_angstrom": 0.0, "contact_atoms": 33, "contact_atoms_over_3.6_angstrom_from_the_semiconductors": 25, "structure_from_the_learned_potential": {"lattice_angstrom": [[4.007, 4.007, 0.0], [-8.015, 8.015, 0.0], [-4.939, 3.069, 34.151]], "species": ["Ir", "Ir", "Ir", "Te", "Te", "Te", "Te", "Te", "Te", "Zn", "Zn", "Se", "Se", "Se", "Se", "Zn", "Zn", "Zn", "Zn", "Se", "Se", "Se", "Se", "Zn", "Zn", "Zn", "Zn", "Se", "Se", "Se", "Se", "Zn", "Zn", "Zn", "Zn", "Se", "Se", "Se", "Se", "Zn", "Zn", "Zn", "Zn", "Se", "Se", "Se", "Se", "Zn", "Zn", "Zn", "Zn", "Se", "Se", "Se", "Se", "Zn", "Zn", "Zn", "Zn", "Se", "Se", "Se", "Se", "Zn", "Zn", "Te", "Te", "Te", "Te", "Te", "Te", "Ir", "Ir", "Ir", "Te", "Te", "Te", "Te", "Te", "Te", "Ir", "Ir", "Ir", "Te", "Te", "Te", "Te", "Te", "Te"], "cartesian_positions_angstrom": [[-3.732, 10.681, -13.654], [1.656, 5.434, -13.45], [-1.19, 7.927, -13.542], [-2.938, 3.723, -12.235], [-5.41, 6.317, -12.409], [-0.093, 0.908, -12.223], [-2.044, 6.425, -11.625], [0.312, 4.736, -11.237], [-4.719, 10.4, -11.147], [-2.291, 10.122, -9.743], [1.709, 5.913, -9.108], [-2.002, 7.999, -8.646], [-6.014, 8.176, -8.579], [-2.006, 4.126, -8.52], [2.028, 3.76, -8.308], [-4.007, 8.004, -7.21], [-0.051, 8.094, -7.149], [-7.913, 7.99, -7.059], [-0.056, 3.974, -7.021], [-0.004, 1.974, -5.615], [-0.016, 6.054, -5.675], [-4.007, 6.047, -5.674], [-3.989, 9.972, -5.657], [-6.011, 6.011, -4.25], [2.004, 2.004, -4.25], [-2.004, 2.004, -4.25], [-2.004, 6.011, -4.25], [-6.011, 8.014, -2.834], [2.004, 4.007, -2.834], [-2.004, 4.007, -2.834], [-2.004, 8.014, -2.834], [0.0, 8.014, -1.417], [-4.007, 8.014, -1.417], [4.007, 4.007, -1.417], [0.0, 4.007, -1.417], [-4.007, 6.011, 0.0], [-4.007, 10.018, 0.0], [0.0, 2.004, 0.0], [0.0, 6.011, 0.0], [-2.004, 2.004, 1.417], [-2.004, 6.011, 1.417], [-2.004, 10.018, 1.417], [2.004, 2.004, 1.417], [-2.004, 4.007, 2.834], [-2.004, 8.014, 2.834], [-6.011, 8.014, 2.834], [2.004, 4.007, 2.834], [4.007, 4.007, 4.25], [0.0, 4.007, 4.25], [0.0, 8.014, 4.25], [-4.007, 8.014, 4.25], [-0.039, 2.003, 5.673], [0.04, 5.992, 5.656], [-3.981, 6.014, 5.616], [-4.051, 10.033, 5.676], [-5.977, 6.064, 7.024], [-1.983, 5.911, 7.058], [1.922, 2.056, 7.146], [-1.999, 2.002, 7.203], [-1.759, 7.988, 8.313], [-6.129, 8.018, 8.518], [-2.172, 4.009, 8.576], [2.007, 4.007, 8.642], [-3.911, 8.314, 9.112], [-0.114, 4.287, 9.742], [-0.381, 6.692, 11.168], [-2.747, 9.694, 11.256], [3.574, 4.033, 11.645], [-2.923, 6.084, 12.234], [-0.323, 3.373, 12.407], [-5.737, 8.935, 12.24], [2.068, 3.172, 13.56], [-3.454, 8.336, 13.459], [-0.687, 5.694, 13.671], [-1.134, 8.053, 14.741], [-3.67, 10.64, 14.828], [1.671, 5.49, 14.792], [-4.425, 7.327, 15.699], [1.11, 2.114, 15.867], [-1.695, 4.815, 15.941], [-4.532, 9.576, 17.084], [0.647, 4.399, 17.084], [-2.193, 7.236, 17.083], [-2.276, 9.475, 18.46], [2.933, 3.935, 18.296], [0.226, 6.74, 18.225], [-5.591, 8.719, 19.341], [-0.441, 3.377, 19.385], [-3.014, 6.181, 19.425]]}, "structure_relaxed_in_r2scan": {"lattice_angstrom": [[4.007, 4.007, 0.0], [-8.015, 8.015, 0.0], [-4.811, 3.125, 33.973]], "species": ["Ir", "Ir", "Ir", "Te", "Te", "Te", "Te", "Te", "Te", "Zn", "Zn", "Se", "Se", "Se", "Se", "Zn", "Zn", "Zn", "Zn", "Se", "Se", "Se", "Se", "Zn", "Zn", "Zn", "Zn", "Se", "Se", "Se", "Se", "Zn", "Zn", "Zn", "Zn", "Se", "Se", "Se", "Se", "Zn", "Zn", "Zn", "Zn", "Se", "Se", "Se", "Se", "Zn", "Zn", "Zn", "Zn", "Se", "Se", "Se", "Se", "Zn", "Zn", "Zn", "Zn", "Se", "Se", "Se", "Se", "Zn", "Zn", "Te", "Te", "Te", "Te", "Te", "Te", "Ir", "Ir", "Ir", "Te", "Te", "Te", "Te", "Te", "Te", "Ir", "Ir", "Ir", "Te", "Te", "Te", "Te", "Te", "Te"], "cartesian_positions_angstrom": [[-3.847, 10.722, -13.589], [1.497, 5.42, -13.367], [-1.201, 8.024, -13.436], [-2.902, 3.779, -12.253], [-5.479, 6.442, -12.46], [-0.252, 0.904, -12.104], [-2.094, 6.645, -11.448], [0.199, 4.835, -11.15], [-4.772, 10.341, -11.094], [-2.392, 10.183, -9.729], [1.712, 5.936, -9.094], [-1.989, 8.061, -8.676], [-6.025, 8.205, -8.577], [-1.994, 4.147, -8.506], [2.03, 3.784, -8.292], [-4.042, 7.988, -7.199], [-0.01, 8.072, -7.127], [-7.918, 7.995, -7.034], [-0.05, 3.979, -7.001], [-0.003, 1.977, -5.617], [-0.015, 6.057, -5.678], [-4.01, 6.037, -5.694], [-3.977, 9.958, -5.673], [-6.011, 6.011, -4.25], [2.004, 2.004, -4.25], [-2.004, 2.004, -4.25], [-2.004, 6.011, -4.25], [-6.011, 8.014, -2.834], [2.004, 4.007, -2.834], [-2.004, 4.007, -2.834], [-2.004, 8.014, -2.834], [0.0, 8.014, -1.417], [-4.007, 8.014, -1.417], [4.007, 4.007, -1.417], [0.0, 4.007, -1.417], [-4.007, 6.011, 0.0], [-4.007, 10.018, 0.0], [0.0, 2.004, 0.0], [0.0, 6.011, 0.0], [-2.004, 2.004, 1.417], [-2.004, 6.011, 1.417], [-2.004, 10.018, 1.417], [2.004, 2.004, 1.417], [-2.004, 4.007, 2.834], [-2.004, 8.014, 2.834], [-6.011, 8.014, 2.834], [2.004, 4.007, 2.834], [4.007, 4.007, 4.25], [0.0, 4.007, 4.25], [0.0, 8.014, 4.25], [-4.007, 8.014, 4.25], [-0.027, 2.004, 5.693], [0.058, 5.981, 5.672], [-3.98, 6.012, 5.621], [-4.054, 10.031, 5.68], [-5.984, 6.052, 7.006], [-1.982, 5.908, 7.041], [1.943, 2.007, 7.134], [-1.98, 2.029, 7.2], [-1.771, 7.981, 8.306], [-6.154, 7.992, 8.516], [-2.194, 4.012, 8.582], [1.967, 3.985, 8.672], [-3.931, 8.279, 9.087], [-0.155, 4.364, 9.723], [-0.321, 6.725, 11.132], [-2.831, 9.761, 11.187], [3.381, 4.041, 11.512], [-2.912, 6.199, 12.114], [-0.431, 3.404, 12.467], [-5.786, 8.859, 12.256], [1.983, 3.13, 13.479], [-3.433, 8.444, 13.396], [-0.719, 5.771, 13.612], [-1.133, 8.141, 14.678], [-3.711, 10.714, 14.729], [1.621, 5.487, 14.67], [-4.415, 7.406, 15.592], [1.099, 2.152, 15.85], [-1.711, 4.905, 15.884], [-4.552, 9.656, 17.003], [0.642, 4.469, 17.002], [-2.207, 7.315, 16.999], [-2.295, 9.523, 18.4], [2.956, 4.008, 18.153], [0.204, 6.825, 18.108], [-5.595, 8.818, 19.293], [-0.36, 3.485, 19.346], [-3.022, 6.238, 19.326]]}}], "notes_on_the_results": {"notes": ["the search could add or remove atoms at the chemical potentials given, as if from a reservoir, and the interface energy includes what that gained; had the two crystals been their only source, with pure elements left over, the same cells would give 1.17 J/m², or less if those elements reacted in turn", "the calculated gap is 0.2 to 0.4 eV narrower than the measured one"]}, "run_times": ["structure search with the learned potential PET-MAD, 4 runs (89 to 124 atoms): 605 to 688 s each on 16 vCPUs (AMD EPYC).", "r²SCAN relaxation in our DFT code, 2 runs (89 to 124 atoms): 163 to 272 s each on 16 vCPUs (AMD EPYC).", "r²SCAN single point in our DFT code (124 atoms): 203 s on 60 vCPUs (AMD EPYC).", "r²SCAN single point in our DFT code (89 atoms): 84 s on 16 vCPUs (AMD EPYC).", "structure search with the learned potential PET-MAD (116 atoms): 918 s on 16 vCPUs (AMD EPYC).", "r²SCAN relaxation of a contact's cell in our DFT code (116 atoms): 302 s on 16 vCPUs (Intel Xeon).", "r²SCAN single point of a contact's cell in our DFT code (116 atoms): 148 s on 32 vCPUs (Intel Xeon).", "r²SCAN single point of the bulk semiconductor in our DFT code (2 atoms): 7 s on 16 vCPUs (Intel Xeon).", "r²SCAN single points of the bulk references in our DFT code, 5 runs (2 to 3 atoms): 5 to 7 s each on 8 vCPUs (AMD EPYC, Intel Xeon).", "r²SCAN single points of the bulk references in our DFT code (1 atoms): 5 s on 16 vCPUs (AMD EPYC)."]}